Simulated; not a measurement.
{"formula": "CaLa3Mg2", "space_group": "P4/mmm", "property": "plasma frequency and Fermi velocity", "method": {"name": "r²SCAN", "program": "The DFT code and BoltzTraP2 26.3.1", "known_error": "In our tests on 28 metals, its plasma frequencies missed the measured ones by 13% in the median and were mostly too high, most of all in the magnets Fe and FeSn, at 1.7 and 2.6 times the measured."}, "notes": ["BoltzTraP2 interpolated the bands from 243 irreducible k-points. The sums over the Fermi surface are at 300 K, without spin–orbit coupling. The plasma frequency is Drude's, unscreened. All electrons are taken to have one mean free path λ, which isn't calculated. Correlations that make electrons heavier are left out."], "structure": {"cell": {"a": 4.017, "c": 12.827}, "sites": [["Ca", "1a", 0, 0, 0], ["La", "1d", 0.5, 0.5, 0.5], ["La", "2h", 0.5, 0.5, 0.2021], ["Mg", "2g", 0, 0, 0.3489]], "relaxed_in": "r²SCAN", "starting_structure": "a calculated one from the Alexandria database"}, "values": {"plasma_frequency_eV": 2.18, "rms_fermi_velocity_1e5_m_per_s": 3.16, "resistivity_times_mean_free_path_1e-16_ohm_m2": 36.0, "lowest_plasma_frequency_eV": 0.85, "highest_plasma_frequency_eV": 2.6, "resistivity_times_mean_free_path_along_best_axis_1e-16_ohm_m2": 26.0, "resistivity_times_mean_free_path_along_worst_axis_1e-16_ohm_m2": 156}, "ground_state": {"method": "r²SCAN", "program": "dft", "energy_above_hull_meV_per_atom": 26, "magnetic_order": "none"}, "notes_on_the_results": {"notes": ["The plasma frequency is 2.60 eV in the ab plane and 0.85 along c, with a root mean square of 2.18. On their own k-mesh, these sums have 0.63 states per eV and atom at the Fermi level.", "The resistivity times λ is 26.0 × 10⁻¹⁶ Ω m² in the ab plane and 156 along c, with a harmonic mean of 36.0."]}, "run_times": {"this_property": ["r²SCAN single point with band energies, 2 runs (6 atoms, 196 k-points): 22 s (bands at 50 k-points) and 22 s (bands at 112 k-points) on 4 vCPUs (AMD EPYC).", "r²SCAN single point with band energies, 3 runs (6 atoms, 196 k-points): from 9 s (bands at 243 k-points) to 13 s (bands at 320 k-points) on 16 vCPUs (AMD EPYC), summing to 32 s.", "BoltzTraP2, band interpolation and Boltzmann transport, 3 runs (6 atoms, 6 bands): from 3 s (50 irreducible k-points) to 3 s (243 irreducible k-points) on 4 vCPUs (AMD EPYC), summing to 9 s.", "Together these used 12 vCPU-minutes."]}}